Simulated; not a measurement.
{"formula": "Ba3In(BO3)3", "space_group": "R-3", "property": "band gap under pressure", "method": {"name": "r²SCAN, from cells of slightly less and more volume with the shape and atoms relaxed, at 0 K", "program": "dft", "known_error": "In our tests of r²SCAN on nine mostly stiff crystals without moments, the gap's dE/d ln V was on average 1.0 eV from the measured one and its dE/dP 7 meV per GPa, though a soft crystal's error per GPa can be many times that."}, "notes": ["The remaining notes are on the crystal's structure and ground state.", "The gap in r²SCAN is typically 20 to 30% too narrow, by our tests."], "structure": {"cell": {"a": 12.781, "c": 9.401}, "sites": [["Ba", "18f", 0.0388, 0.4701, 0.3055], ["In", "3a", 0, 0, 0], ["In", "3b", 0, 0, 0.5], ["B", "18f", 0.0553, 0.1864, 0.235], ["O", "18f", 0.0114, 0.2579, 0.1866], ["O", "18f", 0.032, 0.8834, 0.1451], ["O", "18f", 0.0496, 0.1621, 0.3799]], "relaxed_in": "r²SCAN", "starting_structure": "a calculated one from the Materials Project"}, "values": {"gap_slope_with_pressure_meV_per_GPa": 69.7, "gap_slope_with_log_volume_eV": -5.94, "least_direct_gap_slope_with_log_volume_eV": -6.38, "hydrostatic_bulk_modulus_GPa": 85.3}, "ground_state": {"method": "r²SCAN", "program": "dft", "energy_above_hull_meV_per_atom": 0, "band_gap_eV": 4.36, "magnetic_order": "none"}, "notes_on_the_results": {"notes": ["With 2% less and more volume (steps of 0.02 in ln V), and the shape and atoms relaxed, the pressure changes by +1.79 and −1.62 GPa, which is a bulk modulus of 85.3 GPa. Each 1% of volume changes a by 0.41% and c by 0.17%.", "The r²SCAN gap changes by +118 meV when squeezed and by −120 meV when stretched, so dE/d ln V is −5.94 eV and dE/dP is 69.7 meV per GPa.", "The least direct gap changes by +127 meV when squeezed and by −128 meV when stretched, so its dE/d ln V is −6.38 eV and its dE/dP is 74.8 meV per GPa."]}, "run_times": {"this_property": ["r²SCAN relaxation in a fixed cell, 5 runs (32 atoms, 100 k-points): from 16 s (2 steps) to 26 s (5 steps) on 16 vCPUs (AMD EPYC), summing to 1.7 min.", "r²SCAN single point with band energies, 3 runs (32 atoms, 3×3×3 k-mesh, bands at 30 k-points): 9 to 10 s each on 16 vCPUs (AMD EPYC), summing to 29 s.", "Together these used 35 vCPU-minutes."]}}